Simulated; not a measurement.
{"formula": "Fe4Pd3Pt", "space_group": "Pmma", "property": "Bader charges", "method": {"name": "r²SCAN, with Bader's analysis of the density", "program": "our DFT code", "known_error": "In our tests on over 100 crystals, our DFT code's and VASP's mean charges of an element differed by 0.01 e in the median, and by about 0.3 e at most, in perchlorates, where our DFT code's match a calculation with all the electrons."}, "notes": ["Sites are numbered by element in the order of the structure's list, and are given only where an element's atoms differ by 0.05 e or more.", "A Bader charge is not an oxidation state: in a salt it's usually smaller, and in an alloy it also counts how the atoms share the space.", "Our own script averages the atoms' charges, and gives any maximum of the density on a bond between two like atoms of a non-metal or metalloid to those atoms.", "Electrons between the atoms, as in an electride, count as an atom's unless the density has a maximum there.", "The values leave out spin–orbit coupling.", "The remaining notes are on the crystal's structure and ground state.", "r²SCAN puts the magnetic metals Cr, Fe and Co too low in energy beside many of their compounds, so one that has been made can seem unstable, most of all where that element is among its competing phases.", "r²SCAN can give a metal moments that are too large, or that the real one lacks, and can choose the wrong order."], "structure": {"cell": {"a": 8.767, "b": 5.433, "c": 4.621}, "sites": [["Fe", "4g", 0, 0.2521, 0], ["Fe", "4k", 0.25, 0.2557, 0.3464], ["Pd", "2c", 0, 0, 0.5], ["Pd", "2e", 0.25, 0, 0.8577], ["Pd", "2f", 0.25, 0.5, 0.8551], ["Pt", "2d", 0, 0.5, 0.5]], "relaxed_in": "r²SCAN", "starting_structure": "a calculated one from the Alexandria database"}, "values": {"mean_charges_e": {"Fe": 0.63, "Pd": -0.53, "Pt": -0.95}, "charges_of_unlike_sites_e": {"Pd1": -0.5, "Pd2": -0.57, "Pd3": -0.51}, "mean_basin_volumes_Å3": {"Fe": 10.8, "Pd": 16.1, "Pt": 18.5}}, "ground_state": {"method": "r²SCAN", "program": "our DFT code", "energy_above_hull_meV_per_atom": 28, "magnetic_order": "ferromagnetic"}, "run_times": {"this_property": ["Our DFT code, r²SCAN single point with Bader charges (16 atoms, 432 k-points, spin-polarised): 87 s on 16 vCPUs (Intel Xeon)."]}}